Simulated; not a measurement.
{"formula": "Ag2ClF", "space_group": "Cmce", "property": "effective masses", "method": {"name": "r²SCAN without spin–orbit coupling or phonons, as the bare bands' conductivity masses, averaged over each edge's carriers at 300 K", "program": "The DFT code and BoltzTraP2 26.3.1"}, "notes": ["A carrier's mass is the harmonic mean over directions.", "The distance to the next band is the least at one k-point, among the states within 0.1 eV of the edge.", "Coordinates of k are in the reciprocal axes of the conventional cell.", "The remaining notes are on the crystal's structure and ground state.", "r²SCAN puts Cu's and Ag's filled d levels too high, so such a compound's gap is typically 1 to 2 eV too narrow, and can close."], "caution": "Some of these results are doubtful; see the notes after them.", "values": {"electron_mass_mₑ": 0.43, "electron_masses_by_direction_mₑ": {"along b": 0.35, "along c": 0.42, "along a": 0.55}, "electron_density_of_states_mass_mₑ": 0.43, "effective_density_of_conduction_states_at_300_K_per_cm3": 7.1e+18, "conduction_bottom_at": "Γ", "distance_to_the_next_conduction_band_eV": 2.72, "hole_mass_mₑ": 2.2, "hole_masses_by_direction_mₑ": {"along a": 1.4, "along c": 1.9, "along b": 7.2}, "hole_density_of_states_mass_mₑ": 5.2, "effective_density_of_valence_states_at_300_K_per_cm3": 3e+20, "valence_top_at": "near k = (0, 1, 0.25)", "distance_to_the_next_valence_band_eV": 0.0}, "structure": {"cell": {"a": 5.943, "b": 15.231, "c": 7.033}, "sites": [["Ag", "8e", 0.25, 0.1884, 0.25], ["Ag", "8f", 0, 0.0501, 0.7287], ["Cl", "8f", 0, 0.179, 0.9237], ["F", "8f", 0, 0.0801, 0.3884]], "relaxed_in": "r²SCAN", "starting_structure": "a calculated one from the Alexandria database"}, "ground_state": {"method": "r²SCAN", "program": "dft", "energy_above_hull_meV_per_atom": 38, "magnetic_order": "none"}, "notes_on_the_results": {"notes": ["The gap of these bands, 1.23 eV, is well under HSE06's with spin–orbit coupling, 2.22, so their edges may be other states than the real ones, or have other shapes."], "on_the_method": {"known_error": "These bands' gap is far from HSE06's, which our tests don't cover, and a light band's mass can then be off by a factor of two or more."}}, "run_times": {"this_property": ["r²SCAN single point with band energies, 2 runs (16 atoms, 36 k-points): 13 s (bands at 1 k-point) and 30 s (bands at 37 k-points) on 4 vCPUs (Intel Xeon).", "r²SCAN single point with band energies, 5 runs (16 atoms, 36 k-points): from 8 s (bands at 67 k-points) to 28 s (bands at 320 k-points) on 16 vCPUs, summing to 84 s.", "BoltzTraP2, band interpolation and Boltzmann transport (16 atoms, 7 bands, 520 irreducible k-points): 9 s on 4 vCPUs (AMD EPYC).", "Together these used 26 vCPU-minutes."]}}